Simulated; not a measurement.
{"formula": "SrLaScO4", "space_group": "Cmc2_1", "property": "spin–orbit splittings at the band edges", "method": {"name": "r²SCAN with spin–orbit coupling", "program": "dft", "known_error": "In our tests on 11 semiconductors with no atom heavier than tellurium, r²SCAN's split-off energies were typically 5% under the measured ones (in Carrier and Wei, arXiv:cond-mat/0403409), while its gaps are usually too narrow, and its spin splittings have had only one test against measurement (Sakano et al., arXiv:1205.3005)."}, "notes": ["The bands, and so the gap, were made self-consistent with spin–orbit coupling, with no atom moved.", "Coordinates of k are in the reciprocal axes of the conventional cell.", "The remaining notes are on the crystal's structure and ground state.", "The gap in r²SCAN is typically 20 to 30% too narrow, by our tests."], "structure": {"cell": {"a": 5.686, "b": 12.434, "c": 5.841}, "sites": [["Sr", "4a", 0, 0.1052, 0], ["La", "4a", 0, 0.3916, 0.0285], ["Sc", "4a", 0, 0.2463, 0.5162], ["O", "4a", 0, 0.0832, 0.5735], ["O", "4a", 0, 0.4274, 0.4333], ["O", "8b", 0.2462, 0.2704, 0.7685]], "relaxed_in": "r²SCAN", "starting_structure": "a calculated one from the Materials Project"}, "values": {"r²SCAN_gap_without_the_coupling_eV": 4.23, "r²SCAN_gap_with_the_coupling_eV": 4.23, "valence_top_at": "zone-boundary point k = (0, 1, 0)", "conduction_bottom_at": "zone-boundary point k = (0, 1, 0)", "valence_spin_splitting_meV": 0, "valence_spin_splitting_coefficient_α_eV_Å": "under 0.05", "conduction_spin_splitting_meV": 0, "conduction_spin_splitting_coefficient_α_eV_Å": "under 0.05"}, "ground_state": {"method": "r²SCAN", "program": "dft", "energy_above_hull_meV_per_atom": 33, "magnetic_order": "none"}, "notes_on_the_results": {"notes": ["Without the coupling, neither edge is a threefold level that lies clear of the other bands, so no split-off energy is given.", "Spins at the valence edge: the band's two branches lie within 1 meV of each other. Near the zone-boundary point k = (0, 1, 0) they have no splitting that is linear in k, or one with a coefficient under 0.05 eV Å. The fit gives about 0.008, which is too small to be resolved here.", "Spins at the conduction edge: the band's two branches lie within 1 meV of each other. Near the zone-boundary point k = (0, 1, 0) they have no splitting that is linear in k, or one with a coefficient under 0.05 eV Å. The fit gives about 0.025, which is too small to be resolved here."]}, "run_times": {"this_property": ["r²SCAN+SOC single point with band energies (14 atoms, 48 k-points, with a search for the band edges over many further k-points): 48 s on 16 vCPUs (AMD EPYC)."]}}